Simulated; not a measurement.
{"formula": "V2Ru3Ir", "space_group": "P2/m", "property": "orbital make-up of the electronic states", "method": {"name": "r²SCAN, with Löwdin's projections of the states", "program": "our DFT code", "known_error": "In our tests on 61 crystals, our DFT code and VASP agreed within 0.05 eV on a centre and 1 point on a share nine times in ten, but another choice of orbitals often changes a share by 10 to 60% of itself, and typically moves a centre by 0.1 eV, or by 0.3 for an early metal's d and 0.7 for a metal's p."}, "notes": ["Our DFT code projects the states on free atoms' orbitals, made orthogonal by Löwdin's method, and our own script averages over energy, so counts and shares are approximate.", "A shell's centre is the mean energy of the middle 80% of its filled states, over all its element's atoms, and its marks are the means around their 10% and 90% points. Its count includes its share of the bonds, so a formally empty shell has one too.", "Energies are from the Fermi level, and states are counted down to −12 eV, or −17 for V 3d. A shell may have gaps between its marks, so its centre is a mean and needn't be a level. Weight in a distant band can pull a mark far out, and the centre too.", "Densities of states are of both spins, and are converged to about 5%, except beside narrow peaks and in dips. Those at the Fermi level are averaged over about 0.1 eV, so beside a steep edge they take in its tail.", "The rest of the states lies in shells that aren't named, such as most elements' outer s, or in no orbital, as between the atoms. Most metals' empty p shells aren't projected on, so their neighbours' counts and shares take in part of that weight.", "These states are calculated without spin–orbit coupling, which would split Ir 5d."], "values": {"filled_shells": {"V 3d": {"electrons_per_atom": 3.8, "centre_eV": -2.49, "lower_mark_eV": -5.0, "upper_mark_eV": -0.5}, "Ru 4d": {"electrons_per_atom": 7.3, "centre_eV": -3.07, "lower_mark_eV": -5.4, "upper_mark_eV": -0.9}, "Ir 5d": {"electrons_per_atom": 7.8, "centre_eV": -3.83, "lower_mark_eV": -5.9, "upper_mark_eV": -1.1}}, "states_at_the_fermi_level_per_eV_per_atom": 0.77, "mean_states_per_eV_per_atom_in_ranges_from_the_fermi_level": {"−1.5 to 0 eV": 0.93, "−0.3 to 0 eV": 0.7, "0 to 0.3 eV": 0.84, "0 to 1.5 eV": 1.23}, "shares_at_the_fermi_level_percent": {"V 3d": 43, "Ru 4d": 37, "Ir 5d": 12, "the rest": 9}, "states_at_the_fermi_level_per_eV_per_atom_of_its_element": {"V 3d": 0.99, "Ru 4d": 0.57, "Ir 5d": 0.55}}, "structure": {"cell": {"a": 4.524, "b": 2.807, "c": 6.47, "beta": 99.1}, "sites": [["V", "2m", 0.2257, 0, 0.321], ["Ru", "1b", 0, 0.5, 0], ["Ru", "2n", 0.2665, 0.5, 0.6476], ["Ir", "1d", 0.5, 0, 0]], "relaxed_in": "r²SCAN", "starting_structure": "a calculated one from the Alexandria database"}, "ground_state": {"method": "r²SCAN", "program": "our DFT code", "energy_above_hull_meV_per_atom": 85, "magnetic_order": "none"}, "notes_on_the_results": {"notes": ["Within 1.5 eV of the Fermi level the density of states, per eV and atom and averaged over about 0.1 eV, is highest (1.64) at +1.30 eV. Within 1.5 eV of the Fermi level it is lowest (0.65) at −0.30 eV."]}, "run_times": {"this_property": ["Our DFT code, r²SCAN single point with density of states (6 atoms, 624 k-points, 3,795-point k-mesh for the density of states): 33 s on 16 vCPUs (Intel Xeon)."]}}